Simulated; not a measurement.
{"formula": "LiNiUSe3", "space_group": "P2_1/m", "property": "band gap", "method": {"name": "HSE06, without phonons or spin–orbit coupling", "program": "dft", "known_error": "We have no test on such magnets, and in our tests on four magnetic dioxides of actinides HSE06 missed the measured gap by 0.3 eV on average."}, "notes": ["HSE06 can open a false gap in a magnetic chalcogenide, pnictide or intermetallic compound of V, Cr, Fe, Co or Ni that is really a metal, or make a real gap far too wide: in one of our tests three times the measured one.", "HSE06 with spin–orbit coupling isn't set up here for magnets.", "Spin–orbit coupling, which is left out, splits a partly filled f shell, and may change this gap markedly.", "Coordinates of k are in the reciprocal axes of the conventional cell.", "The remaining notes are on the crystal's structure and ground state.", "A partly filled 5f shell has several states in r²SCAN, and a calculation can end in one that is up to 0.1 eV per atom above the lowest, with another gap and another ranking of the magnetic orders.", "The ground state's moments on uranium are the spins alone, without the orbital moments that spin–orbit coupling brings. The real moments on uranium, and their order, may be quite different, or they may vanish.", "r²SCAN puts the filled 5f levels of uranium too high and the empty ones too low, which can close a gap, and then makes its magnetic order unreliable.", "Without a U, r²SCAN can turn an insulating sulfide or selenide with moments into a metal, as r²SCAN did GaV₄S₈ in our tests, though most such metals had no gap in HSE06 either.", "r²SCAN can give a metal moments that are too large, or that the real one lacks, and can choose the wrong order."], "caution": "Some of these results are doubtful; see the notes after them.", "structure": {"cell": {"a": 7.884, "b": 3.863, "c": 8.577, "beta": 101.19}, "sites": [["Li", "2e", 0.1481, 0.25, 0.1472], ["Ni", "2e", 0.5778, 0.25, 0.5758], ["U", "2e", 0.6767, 0.25, 0.2398], ["Se", "2e", 0.0881, 0.25, 0.8343], ["Se", "2e", 0.2723, 0.25, 0.4856], ["Se", "2e", 0.5928, 0.25, 0.8608]], "relaxed_in": "r²SCAN", "starting_structure": "a calculated one from the Alexandria database"}, "values": {"band_gap_eV": 1.1, "gap_type": "direct", "valence_top_at": "zone-boundary point k = (0, 0, 0.5)", "conduction_bottom_at": "zone-boundary point k = (0, 0, 0.5)", "least_direct_gap_eV": 1.1, "band_gap_with_spin_orbit_eV": null}, "ground_state": {"method": "r²SCAN", "program": "dft", "energy_above_hull_meV_per_atom": 46, "band_gap_eV": 0.0, "band_gap_with_spin_orbit_eV": 0.0, "magnetic_order": "ferrimagnetic", "kind_of_order_is_decided_in_this_method": false}, "notes_on_the_results": {"notes": ["Both edges belong to the majority spin.", "HSE06's state is the lower of two that were found with the d or f orbitals filled differently, by 24 meV per atom.", "The structure was relaxed as a metal's, since r²SCAN leaves it no gap.", "The remaining notes are on the crystal's structure and ground state.", "The magnetic order is undecided, since the lowest states are too close to rank with confidence."]}, "run_times": {"this_property": ["HSE06 single point with band energies, 2 runs (12 atoms, 72 k-points, bands at 6 k-points, spin-polarised): 66 to 95 min each on 16 vCPUs (Intel Xeon).", "PBEsol+U single point, 6 runs (12 atoms, 12 k-points, spin-polarised): 27 s to 4.0 min each on 4 vCPUs (Intel Xeon), summing to 15 min.", "PBEsol+U search for the lowest filling of the orbitals (12 atoms, 12 k-points, spin-polarised, light settings): 8.2 min on 4 vCPUs (Intel Xeon).", "Together these used 44 vCPU-hours."]}}